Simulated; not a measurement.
{"formula": "Sc4CuZn", "space_group": "P4/mmm", "property": "relaxed structure and formation energy", "method": {"name": "r²SCAN", "program": "dft", "known_error": "On alloys and other crystals with few anions or none in our tests, it missed measured formation enthalpies by 0.05 eV per atom and volumes by 1.5% on average. Its competing phases and elements may have used any of our builds. Put on one zero, their energies agreed within 0.13 meV per atom in nine of ten, but about one magnetic run in fifty ended in another state."}, "notes": ["A learned potential took the relaxation's first steps, and DFT finished it. No distortion of lower symmetry was looked for, except any that an order of spins or orbitals brings, so the crystal may be unstable against one.", "The hull is built from a list of measured and predicted phases of these elements, in the same method. Most of those were relaxed by a learned potential and then loosely by DFT, which in a few left the potential's cell as it was.", "In our tests the cohesive energies of 22 transition metals missed by 0.4 eV per atom on average, and a compound carries its elements' errors in proportion.", "The states at the Fermi level are averaged over about 0.1 eV.", "A label such as Sc1 counts that element's sites, in the structure's order.", "The formation energy is relative to hcp Sc (ferromagnetic in r²SCAN, unlike the real metal; the moments lower that metal by about 40 meV per Sc atom), fcc Cu and hcp Zn.", "Our list of phases has no other structure of this formula, so none was compared.", "r²SCAN can give a metal moments that are too large, or that the real one lacks, and can choose the wrong order."], "caution": "Some of these results are doubtful; see the notes after them.", "structure": {"cell": {"a": 3.271, "c": 11.327}, "sites": [["Sc", "2g", 0, 0, 0.3471], ["Sc", "2h", 0.5, 0.5, 0.1411], ["Cu", "1a", 0, 0, 0], ["Zn", "1d", 0.5, 0.5, 0.5]], "relaxed_in": "r²SCAN", "before_relaxation": {"source": "a calculated one from the Alexandria database", "space_group": "P4/mmm", "cell": {"a": 3.258, "c": 11.613}, "sites": [["Sc", "2g", 0, 0, 0.35], ["Sc", "2h", 0.5, 0.5, 0.1401], ["Cu", "1a", 0, 0, 0], ["Zn", "1d", 0.5, 0.5, 0.5]]}}, "values": {"formation_energy_eV_per_atom": -0.191, "energy_above_hull_meV_per_atom": 59, "cohesive_energy_eV_per_atom": 3.77, "band_gap_eV": 0.0, "states_at_fermi_level_per_eV_per_atom": 0.82, "unenhanced_sommerfeld_coefficient_mJ_per_K2_per_mol_of_atoms": 1.92, "density_g_per_cm3": 4.23, "volume_Å3_per_atom": 20.2, "magnetic_order": "ferromagnetic", "kind_of_order_is_decided_in_this_method": false, "net_moment_μB_per_formula_unit": 2.25, "dimensions_of_bonding": 3, "is_polar": false, "nearest_neighbours_Å": {"Sc–Cu": 2.81, "Sc–Zn": 2.89}, "neighbours": {"Sc1": "4 Zn at 2.89 Å and 9 Sc (4 at 3.27, 4 at 3.29 and 1 at 3.46 Å)", "Sc2": "4 Cu at 2.81 Å and 9 Sc (1 at 3.20, 4 at 3.27 and 4 at 3.29 Å)", "Cu": "8 Sc at 2.81 Å and 4 Cu at 3.27 Å", "Zn": "8 Sc at 2.89 Å and 4 Zn at 3.27 Å"}, "lowest_mixture_of_other_formulas": [{"formula": "Sc2Cu", "space_group": "Pnma", "share_of_atoms": 0.5, "formation_energy_eV_per_atom": -0.205, "structure_is_by_analogy": true}, {"formula": "Sc2Zn", "space_group": "Pnma", "share_of_atoms": 0.5, "formation_energy_eV_per_atom": -0.295, "structure_is_from": "OQMD"}], "energy_above_that_mixture_meV_per_atom": 59}, "notes_on_the_results": {"notes": ["Another state ties with parallel spins, which are shown by convention.", "The magnetic order is undecided, since the lowest states are too close to rank with confidence."]}, "run_times": {"relaxation_and_ground_state": ["The learned potential PET-MAD, first guess at the structure, which DFT may not use (6 atoms): 16 s on 4 vCPUs (AMD EPYC).", "r²SCAN single point, 14 runs: from 7 s (6 atoms, 392 k-points, light settings) to 75 s (6 atoms, 1,024 k-points, spin-polarised) on 4 vCPUs (AMD EPYC), summing to 5.6 min.", "r²SCAN single point, 5 runs (12 atoms, spin-polarised): from 16 s to 25 s (both of those: 216 k-points, light settings) on 16 vCPUs (AMD EPYC), summing to 96 s.", "r²SCAN relaxation, 5 runs (spin-polarised): from 14 s (6 atoms, 324 k-points, 6 steps) to 61 s (12 atoms, 512 k-points, 4 steps) on 16 vCPUs (AMD EPYC), summing to 2.3 min.", "r²SCAN single point, 2 runs (12 atoms, 196 k-points, spin-polarised, light settings): 64 to 66 s each on 4 vCPUs (AMD EPYC).", "r²SCAN single point, 2 runs (12 atoms, 196 k-points, spin-polarised, light settings): 23 to 24 s each on 16 vCPUs (AMD EPYC).", "r²SCAN single point with band energies (6 atoms, 1,024 k-points, bands at 164 k-points, spin-polarised): 15 s on 16 vCPUs (AMD EPYC).", "Together these used 1.9 vCPU-hours."]}}